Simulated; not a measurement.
{"formula": "Cr4Fe", "space_group": "C2/m", "property": "magnetic ground state among collinear orders", "method": {"name": "r²SCAN", "program": "dft", "known_error": "On metals of V to Ni other than oxides and halides in our tests, it told rightly whether a magnet has a net moment or is an antiferromagnet in 82 of 96, made strong magnets' net moments 14% too large on average, and gave moments to 13 of 22 that have no magnetic order. Its competing phases and elements may have used any of our builds. Put on one zero, their energies agreed within 0.13 meV per atom in nine of ten, but about one magnetic run in fifty ended in another state."}, "notes": ["The moments are spins alone, and a site's is that within a sphere whose radius is about 0.4 of its atom's shortest bond.", "A label such as Cr1 counts that element's sites, in the structure's order.", "r²SCAN puts the magnetic metals Cr, Fe and Co too low in energy beside many of their compounds, so one that has been made can seem unstable, most of all where that element is among its competing phases.", "Plain r²SCAN's moments in the antiferromagnetic metals that we tested were about right where the measured ones are large, but 1 to 2 μB too high where those are about 2 μB or less. Plain r²SCAN also gives moments, small or large, to many metals that have no magnetic order."], "caution": "Some of these results are doubtful; see the notes after them.", "values": {"magnetic_order": "antiferromagnetic", "kind_of_order_is_decided_in_this_method": true, "net_moment_μB_per_formula_unit": 0.0, "site_moments_μB": {"Cr1": [2.41, -2.41], "Cr2": [2.39, -2.39], "Fe": [0.68, -0.68]}, "list_of_orders": [{"order": "the ground state's order (spins opposed in all of the Cr2–Cr2 pairs at 2.47 Å, all of the Cr1–Fe pairs at 2.51 Å and all of the Cr1–Cr1 pairs at 2.56 Å)", "energy_meV_per_magnetic_atom": -215}, {"order": "spins opposed in all of the Cr2–Cr2 pairs at 2.47 Å, all of the Cr1–Fe pairs at 2.51 Å and none of the Cr1–Cr1 pairs at 2.56 Å (2.9 μB on Fe)", "energy_meV_per_magnetic_atom": -4.5}, {"order": "parallel spins (0.2 μB on Cr and 2.7 μB on Fe)", "energy_meV_per_magnetic_atom": 0}]}, "structure": {"cell": {"a": 12.041, "b": 4.139, "c": 2.52, "beta": 98}, "sites": [["Cr", "4i", 0.1982, 0, 0.7962], ["Cr", "4i", 0.4016, 0, 0.5877], ["Fe", "2a", 0, 0, 0]], "relaxed_in": "r²SCAN", "starting_structure": "a calculated one from the Alexandria database"}, "ground_state": {"method": "r²SCAN", "program": "dft", "energy_above_hull_meV_per_atom": 157}, "notes_on_the_results": {"notes": ["By their coarse meshes of k-points, the list's energies can be several meV off.", "Spins are opposed in all of the Cr2–Cr2 pairs at 2.47 Å and in all of the Cr1–Fe pairs at 2.51 Å.", "This is the lowest state found from 45 collinear starts. The list's distances and energies, per Cr or Fe atom, are from rougher runs with fewer k-points, on one structure close to the final one. With the two compared states relaxed and with the full k-points, this state lies 138 meV per Cr or Fe atom below parallel spins. The list leaves out further states, from −193 up."]}}